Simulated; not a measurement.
{"material": "Nb₂Se₃ on β-Ga₂O₃(100)", "family": "contacts to zinc oxide and gallium oxide", "design": {"semiconductor": "beta-Ga2O3", "face": "(100)", "contact": "Nb2Se3"}, "name": "Nb₂Se₃ on β-Ga₂O₃(100)", "semiconductor": "beta-Ga2O3", "semiconductor_face": "(100)", "contact": "Nb2Se3", "contact_structure": "relaxed from COD 2107255", "contact_space_group": "P2_1/m", "spin": "none, so any magnetic order is left out", "terminating_element": null, "segregated_element": null, "method": "Periodic cells of alternating semiconductor and contact, each with two interfaces and its own orientation of the contact, which takes the strain. The learned potential PET-MAD chose each cell's endings and arrangement. The DFT code then relaxed all but the semiconductor's middle in r²SCAN (PAW, 480 eV). A barrier joins r²SCAN's Fermi level to the bulk's HSE06 band edges through the electrostatic potential in that middle. It and the interface energy are means of the cell's two interfaces. The interface energy is against the bulk semiconductor and the strained contact, whose strain energy is the learned potential's, at the chemical potentials given, which are in the middle of any range that is left free, and against the pure element for any added atoms. That with no reservoir has each cell at the potentials that favour it least, of those that the two crystals allow. A relaxation has settled once its forces are under 0.12 eV/Å and the next step promises under 0.03 eV, or once they are under 0.35 eV/Å and two steps have gained under 0.03 eV.", "check_against_measurements": {"summary": "This method failed its comparison with measurements on such contacts. Against published electron barriers of 28 contacts on ZnO and β-Ga₂O₃, it was 0.57 eV off (root mean square), and 0.28 eV too low on average. The difference between two contacts was 0.75 eV off, which is worse than the 0.25 eV of predicting none, as it makes barriers vary with the metal far more than measured ones do. Compounds and interface energies are unchecked. That comparison came before the search was made to favour stoichiometric faces, and a rerun of most of its cases was still worse than predicting none. The calculated gaps of ZnO and β-Ga₂O₃ are only 2.50 and 4.19 eV, against a measured 3.35 (as quoted in Allen's thesis, University of Canterbury, 2008) and 4.88 (as quoted by Mock et al., Physical Review B 96, 245205, 2017), so hole barriers are probably too low. So these values are this method's, and aren't known to be a real contact's.", "properties": {}}, "notes": ["every interface is clean and at 0 K; the search lets the outer 3 to 4 Å of each crystal mix, which for a reactive metal can take up most or all of the contact, as that may be only 11 Å thick", "the search is short and can miss the lowest arrangement, and the barriers have no image lowering or band bending", "the k-mesh is shifted to leave out the zone's centre, so states at a band's very edge aren't sampled; a negative barrier means that the Fermi level lies in the band, and its size is rough", "in choosing the cells, any more or less O than a stoichiometric face has was priced at whichever end of the semiconductor's range of chemical potentials favours it least"], "caution": "Some of these results are doubtful; see the notes after them.", "electron_barrier_eV": 1.74, "hole_barrier_eV": 2.44, "hse06_band_gap_eV": 4.19, "interface_energy_J_per_m2": 0.79, "interface_energy_with_no_reservoir_J_per_m2": 1.08, "values_are": "means over the cells", "cells_without_a_result": 0, "barrier_standard_error_eV": 0.19, "barrier_standard_error_is": "from the 0.27 eV by which such a contact's cells usually scatter", "chemical_potentials_against_the_elements_eV": {"Ga": -2.61, "O": -1.74, "Nb": -1.25, "Se": -0.83}, "cells": [{"contact_face": "(001)", "contact_strains_percent": [6.4, -3.4], "area_angstrom2": 70.6, "formula": "Ga64Nb18O96Se30", "electron_barrier_eV": 1.72, "hole_barrier_eV": 2.46, "interface_energy_J_per_m2": 0.78, "k_mesh": [4, 4, 1], "largest_force_eV_per_angstrom": 0.077, "relaxation_settled": true, "thickest_mixed_layer_angstrom": 0.0, "contact_atoms": 48, "contact_atoms_over_3.6_angstrom_from_the_semiconductors": 40, "structure_from_the_learned_potential": {"lattice_angstrom": [[3.038, 5.808, 0.0], [-9.115, 5.808, 0.0], [-1.237, 4.032, 40.348]], "species": ["Se", "Se", "Se", "Nb", "Nb", "Nb", "Nb", "Nb", "Nb", "Se", "Se", "Se", "Se", "Se", "Se", "O", "O", "O", "O", "O", "O", "O", "O", "Ga", "Ga", "Ga", "Ga", "Ga", "Ga", "Ga", "Ga", "O", "O", "O", "O", "O", "O", "O", "O", "Ga", "Ga", "Ga", "Ga", "Ga", "Ga", "Ga", "Ga", "O", "O", "O", "O", "O", "O", "O", "O", "O", "O", "O", "O", "O", "O", "O", "O", "Ga", "Ga", "Ga", "Ga", "Ga", "Ga", "Ga", "Ga", "O", "O", "O", "O", "O", "O", "O", "O", "Ga", "Ga", "Ga", "Ga", "Ga", "Ga", "Ga", "Ga", "O", "O", "O", "O", "O", "O", "O", "O", "O", "O", "O", "O", "O", "O", "O", "O", "Ga", "Ga", "Ga", "Ga", "Ga", "Ga", "Ga", "Ga", "O", "O", "O", "O", "O", "O", "O", "O", "Ga", "Ga", "Ga", "Ga", "Ga", "Ga", "Ga", "Ga", "O", "O", "O", "O", "O", "O", "O", "O", "O", "O", "O", "O", "O", "O", "O", "O", "Ga", "Ga", "Ga", "Ga", "Ga", "Ga", "Ga", "Ga", "O", "O", "O", "O", "O", "O", "O", "O", "Ga", "Ga", "Ga", "Ga", "Ga", "Ga", "Ga", "Ga", "O", "O", "O", "O", "O", "O", "O", "O", "Se", "Se", "Se", "Se", "Se", "Se", "Nb", "Nb", "Nb", "Nb", "Nb", "Nb", "Se", "Se", "Se", "Se", "Se", "Se", "Nb", "Nb", "Nb", "Se", "Se", "Se", "Se", "Se", "Se", "Nb", "Nb", "Nb", "Se", "Se", "Se"], "cartesian_positions_angstrom": [[-4.228, 6.621, -17.197], [-1.155, 4.767, -17.174], [-7.256, 8.612, -17.066], [-5.3, 4.264, -15.681], [-8.513, 6.452, -15.563], [-2.325, 2.387, -15.667], [-4.845, 8.661, -15.633], [1.035, 5.095, -15.591], [-2.083, 6.977, -15.612], [-6.122, 6.547, -14.441], [-3.101, 4.634, -14.412], [-0.077, 2.801, -14.369], [-6.131, 10.388, -14.011], [-0.161, 6.577, -13.901], [-3.078, 8.522, -13.816], [-7.596, 7.497, -10.981], [-1.517, 1.686, -10.987], [-4.568, 7.491, -10.973], [-1.508, 7.492, -10.975], [-1.516, 4.204, -10.972], [-4.552, 4.203, -10.958], [-4.563, 10.013, -10.955], [1.516, 4.204, -10.964], [-3.039, 8.748, -10.734], [-0.0, 2.94, -10.716], [-3.035, 2.948, -10.702], [-6.08, 8.746, -10.701], [-1.516, 5.851, -10.081], [-7.597, 5.857, -10.079], [1.517, 5.854, -10.084], [-4.557, 5.851, -10.077], [-3.036, 5.864, -9.025], [-6.078, 5.867, -9.025], [-0.003, 0.058, -9.027], [0.001, 5.867, -9.024], [-3.04, 8.721, -8.829], [-0.0, 2.914, -8.817], [-3.034, 2.91, -8.81], [-6.078, 8.722, -8.81], [-4.562, 2.944, -7.799], [-4.552, 8.756, -7.797], [1.516, 2.948, -7.789], [-1.515, 2.946, -7.788], [-6.074, 5.761, -7.064], [-3.041, 5.76, -7.064], [-6.076, 11.568, -7.064], [-0.001, 5.764, -7.063], [-4.554, 10.372, -6.952], [-4.558, 4.559, -6.955], [-1.519, 4.565, -6.949], [1.518, 4.565, -6.948], [-1.523, 7.149, -6.868], [-4.555, 7.153, -6.869], [-7.595, 7.149, -6.866], [-1.518, 1.34, -6.865], [-3.037, 5.967, -5.048], [0.001, 5.968, -5.045], [-6.077, 5.966, -5.047], [0.001, 0.159, -5.046], [-3.038, 8.578, -4.931], [-3.038, 2.77, -4.931], [-6.076, 8.578, -4.931], [0.0, 2.77, -4.931], [-1.519, 7.369, -4.864], [-1.519, 1.561, -4.864], [-4.557, 7.369, -4.864], [-7.596, 7.369, -4.864], [-3.038, 4.38, -4.054], [0.0, 4.38, -4.054], [-6.076, 4.38, -4.054], [-6.076, 10.188, -4.054], [-1.519, 4.423, -3.02], [1.519, 4.423, -3.02], [-4.557, 4.423, -3.02], [-4.557, 10.231, -3.02], [-1.519, 7.234, -2.931], [-1.519, 1.426, -2.931], [-4.557, 7.234, -2.931], [-7.596, 7.234, -2.931], [0.0, 7.276, -1.897], [0.0, 1.469, -1.897], [-3.038, 7.276, -1.897], [-6.076, 7.276, -1.897], [-1.519, 4.288, -1.087], [1.519, 4.288, -1.087], [-4.557, 4.288, -1.087], [-4.557, 10.096, -1.087], [0.0, 3.079, -1.02], [-6.076, 8.886, -1.02], [-3.038, 3.079, -1.02], [-3.038, 8.886, -1.02], [0.0, 5.69, -0.913], [-6.076, 11.498, -0.913], [-3.038, 5.69, -0.913], [-6.076, 5.69, -0.913], [-1.519, 4.504, 0.913], [1.519, 4.504, 0.913], [-4.557, 4.504, 0.913], [-4.557, 10.312, 0.913], [-1.519, 7.116, 1.02], [-1.519, 1.308, 1.02], [-4.557, 7.116, 1.02], [-7.596, 7.116, 1.02], [0.0, 5.907, 1.087], [0.0, 0.099, 1.087], [-3.038, 5.907, 1.087], [-6.076, 5.907, 1.087], [-1.519, 2.918, 1.897], [1.519, 2.918, 1.897], [-4.557, 2.918, 1.897], [-4.557, 8.726, 1.897], [0.0, 2.961, 2.931], [-6.076, 8.769, 2.931], [-3.038, 2.961, 2.931], [-3.038, 8.769, 2.931], [0.0, 5.772, 3.02], [-6.076, 11.58, 3.02], [-3.038, 5.772, 3.02], [-6.076, 5.772, 3.02], [1.519, 5.814, 4.054], [-7.596, 5.814, 4.054], [-1.519, 5.814, 4.054], [-4.557, 5.814, 4.054], [0.0, 2.826, 4.864], [-6.076, 8.634, 4.864], [-3.038, 2.826, 4.864], [-3.038, 8.634, 4.864], [-7.596, 7.424, 4.931], [-4.557, 7.424, 4.931], [-1.519, 1.616, 4.931], [-1.519, 7.424, 4.931], [1.518, 4.227, 5.046], [-4.558, 10.035, 5.044], [-1.52, 4.227, 5.048], [-4.556, 4.227, 5.046], [-6.076, 8.847, 6.867], [0.003, 3.041, 6.868], [-3.038, 3.037, 6.87], [-3.036, 8.845, 6.87], [-6.078, 5.626, 6.959], [-6.073, 11.436, 6.955], [-0.002, 5.627, 6.96], [-3.039, 5.626, 6.958], [1.52, 4.432, 7.062], [-4.559, 4.428, 7.063], [-4.558, 10.234, 7.063], [-1.521, 4.428, 7.064], [-6.078, 7.246, 7.794], [0.008, 1.438, 7.794], [-0.002, 7.245, 7.8], [-3.032, 7.244, 7.799], [-1.514, 1.474, 8.813], [-4.557, 7.276, 8.813], [-7.593, 7.276, 8.825], [-1.518, 7.278, 8.828], [1.521, 4.323, 9.025], [-4.561, 4.326, 9.026], [-4.558, 10.131, 9.027], [-1.519, 4.319, 9.027], [-3.04, 4.335, 10.08], [0.003, 4.334, 10.08], [-6.079, 4.337, 10.085], [-6.077, 10.146, 10.084], [-4.561, 7.247, 10.702], [-1.516, 1.451, 10.704], [-7.595, 7.248, 10.727], [-1.52, 7.246, 10.732], [0.011, 5.988, 10.947], [-3.047, 5.985, 10.957], [0.002, 0.183, 10.956], [-6.074, 5.988, 10.962], [-3.043, 8.504, 10.983], [-6.082, 8.507, 10.988], [-0.001, 2.698, 10.988], [-3.036, 2.699, 10.988], [-1.395, 6.997, 13.868], [1.54, 5.058, 13.798], [-4.517, 8.998, 13.976], [-7.57, 7.041, 14.394], [-4.506, 4.974, 14.372], [-1.494, 3.135, 14.408], [0.52, 6.602, 15.584], [-2.587, 8.481, 15.577], [-5.8, 10.726, 15.604], [-5.179, 7.13, 15.539], [-2.267, 5.395, 15.654], [0.707, 3.517, 15.655], [-0.363, 1.144, 17.163], [-6.439, 4.957, 17.045], [-3.433, 3.002, 17.162], [-3.457, 6.878, 17.403], [-0.419, 5.036, 17.41], [-6.422, 8.825, 17.256], [-2.613, 9.042, 18.865], [0.669, 6.968, 19.061], [-5.241, 10.699, 18.905], [-4.24, 4.868, 20.13], [-1.17, 3.159, 20.017], [-7.391, 6.928, 20.112], [-1.586, 6.931, 20.206], [1.567, 4.885, 20.2], [-4.663, 8.648, 20.299], [-3.204, 2.754, 21.471], [-0.587, 1.11, 21.415], [-6.508, 4.843, 21.262], [-2.37, 4.924, 22.933], [0.599, 2.98, 23.054], [-5.406, 6.768, 22.914]]}, "structure_relaxed_in_r2scan": {"lattice_angstrom": [[3.038, 5.808, 0.0], [-9.115, 5.808, 0.0], [-1.419, 3.989, 40.365]], "species": ["Se", "Se", "Se", "Nb", "Nb", "Nb", "Nb", "Nb", "Nb", "Se", "Se", "Se", "Se", "Se", "Se", "O", "O", "O", "O", "O", "O", "O", "O", "Ga", "Ga", "Ga", "Ga", "Ga", "Ga", "Ga", "Ga", "O", "O", "O", "O", "O", "O", "O", "O", "Ga", "Ga", "Ga", "Ga", "Ga", "Ga", "Ga", "Ga", "O", "O", "O", "O", "O", "O", "O", "O", "O", "O", "O", "O", "O", "O", "O", "O", "Ga", "Ga", "Ga", "Ga", "Ga", "Ga", "Ga", "Ga", "O", "O", "O", "O", "O", "O", "O", "O", "Ga", "Ga", "Ga", "Ga", "Ga", "Ga", "Ga", "Ga", "O", "O", "O", "O", "O", "O", "O", "O", "O", "O", "O", "O", "O", "O", "O", "O", "Ga", "Ga", "Ga", "Ga", "Ga", "Ga", "Ga", "Ga", "O", "O", "O", "O", "O", "O", "O", "O", "Ga", "Ga", "Ga", "Ga", "Ga", "Ga", "Ga", "Ga", "O", "O", "O", "O", "O", "O", "O", "O", "O", "O", "O", "O", "O", "O", "O", "O", "Ga", "Ga", "Ga", "Ga", "Ga", "Ga", "Ga", "Ga", "O", "O", "O", "O", "O", "O", "O", "O", "Ga", "Ga", "Ga", "Ga", "Ga", "Ga", "Ga", "Ga", "O", "O", "O", "O", "O", "O", "O", "O", "Se", "Se", "Se", "Se", "Se", "Se", "Nb", "Nb", "Nb", "Nb", "Nb", "Nb", "Se", "Se", "Se", "Se", "Se", "Se", "Nb", "Nb", "Nb", "Se", "Se", "Se", "Se", "Se", "Se", "Nb", "Nb", "Nb", "Se", "Se", "Se"], "cartesian_positions_angstrom": [[-4.172, 6.601, -17.298], [-1.076, 4.805, -17.15], [-7.212, 8.604, -17.047], [-5.115, 4.171, -15.654], [-8.473, 6.516, -15.471], [-2.255, 2.387, -15.639], [-4.826, 8.409, -15.617], [1.008, 5.218, -15.531], [-2.047, 6.978, -15.687], [-6.081, 6.483, -14.319], [-3.039, 4.659, -14.34], [-0.047, 2.839, -14.287], [-6.112, 10.345, -14.078], [-0.187, 6.658, -13.841], [-3.057, 8.508, -13.832], [-7.602, 7.5, -10.965], [-1.528, 1.684, -10.965], [-4.568, 7.496, -10.958], [-1.522, 7.492, -10.95], [-1.524, 4.201, -10.947], [-4.557, 4.203, -10.941], [-4.566, 10.01, -10.943], [1.511, 4.199, -10.945], [-3.043, 8.752, -10.719], [-0.009, 2.938, -10.716], [-3.043, 2.944, -10.701], [-6.083, 8.747, -10.7], [-1.524, 5.848, -10.073], [-7.601, 5.856, -10.082], [1.514, 5.851, -10.076], [-4.564, 5.854, -10.078], [-3.044, 5.864, -9.017], [-6.084, 5.868, -9.019], [-0.005, 0.058, -9.018], [-0.004, 5.862, -9.015], [-3.044, 8.724, -8.817], [-0.004, 2.916, -8.815], [-3.04, 2.915, -8.807], [-6.084, 8.725, -8.807], [-4.564, 2.948, -7.797], [-4.56, 8.757, -7.795], [1.512, 2.949, -7.791], [-1.52, 2.949, -7.791], [-6.08, 5.764, -7.062], [-3.043, 5.762, -7.061], [-6.08, 11.571, -7.061], [-0.004, 5.764, -7.059], [-4.56, 10.373, -6.95], [-4.563, 4.564, -6.951], [-1.522, 4.565, -6.948], [1.514, 4.566, -6.948], [-1.524, 7.151, -6.864], [-4.559, 7.151, -6.864], [-7.6, 7.15, -6.862], [-1.522, 1.342, -6.862], [-3.04, 5.971, -5.04], [-0.001, 5.972, -5.039], [-6.077, 5.971, -5.04], [-0.001, 0.163, -5.038], [-3.038, 8.578, -4.931], [-3.038, 2.77, -4.931], [-6.076, 8.578, -4.931], [0.0, 2.77, -4.931], [-1.519, 7.369, -4.864], [-1.519, 1.561, -4.864], [-4.557, 7.369, -4.864], [-7.596, 7.369, -4.864], [-3.038, 4.38, -4.054], [0.0, 4.38, -4.054], [-6.076, 4.38, -4.054], [-6.076, 10.188, -4.054], [-1.519, 4.423, -3.02], [1.519, 4.423, -3.02], [-4.557, 4.423, -3.02], [-4.557, 10.231, -3.02], [-1.519, 7.234, -2.931], [-1.519, 1.426, -2.931], [-4.557, 7.234, -2.931], [-7.596, 7.234, -2.931], [0.0, 7.276, -1.897], [0.0, 1.469, -1.897], [-3.038, 7.276, -1.897], [-6.076, 7.276, -1.897], [-1.519, 4.288, -1.087], [1.519, 4.288, -1.087], [-4.557, 4.288, -1.087], [-4.557, 10.096, -1.087], [0.0, 3.079, -1.02], [-6.076, 8.886, -1.02], [-3.038, 3.079, -1.02], [-3.038, 8.886, -1.02], [0.0, 5.69, -0.913], [-6.076, 11.498, -0.913], [-3.038, 5.69, -0.913], [-6.076, 5.69, -0.913], [-1.519, 4.504, 0.913], [1.519, 4.504, 0.913], [-4.557, 4.504, 0.913], [-4.557, 10.312, 0.913], [-1.519, 7.116, 1.02], [-1.519, 1.308, 1.02], [-4.557, 7.116, 1.02], [-7.596, 7.116, 1.02], [0.0, 5.907, 1.087], [0.0, 0.099, 1.087], [-3.038, 5.907, 1.087], [-6.076, 5.907, 1.087], [-1.519, 2.918, 1.897], [1.519, 2.918, 1.897], [-4.557, 2.918, 1.897], [-4.557, 8.726, 1.897], [0.0, 2.961, 2.931], [-6.076, 8.769, 2.931], [-3.038, 2.961, 2.931], [-3.038, 8.769, 2.931], [0.0, 5.772, 3.02], [-6.076, 11.58, 3.02], [-3.038, 5.772, 3.02], [-6.076, 5.772, 3.02], [1.519, 5.814, 4.054], [-7.596, 5.814, 4.054], [-1.519, 5.814, 4.054], [-4.557, 5.814, 4.054], [0.0, 2.826, 4.864], [-6.076, 8.634, 4.864], [-3.038, 2.826, 4.864], [-3.038, 8.634, 4.864], [-7.596, 7.424, 4.931], [-4.557, 7.424, 4.931], [-1.519, 1.616, 4.931], [-1.519, 7.424, 4.931], [1.521, 4.224, 5.036], [-4.555, 10.031, 5.036], [-1.517, 4.223, 5.038], [-4.556, 4.224, 5.037], [-6.074, 8.85, 6.862], [0.006, 3.043, 6.862], [-3.038, 3.043, 6.863], [-3.033, 8.85, 6.863], [-6.074, 5.63, 6.95], [-6.069, 11.437, 6.949], [0.002, 5.629, 6.95], [-3.033, 5.629, 6.95], [1.524, 4.432, 7.057], [-4.554, 4.432, 7.06], [-4.552, 10.236, 7.059], [-1.516, 4.428, 7.06], [-6.076, 7.246, 7.796], [0.013, 1.437, 7.794], [0.002, 7.245, 7.795], [-3.03, 7.245, 7.797], [-1.511, 1.474, 8.802], [-4.554, 7.28, 8.807], [-7.589, 7.278, 8.824], [-1.514, 7.28, 8.82], [1.53, 4.326, 9.01], [-4.552, 4.33, 9.016], [-4.549, 10.138, 9.016], [-1.513, 4.328, 9.014], [-3.032, 4.342, 10.075], [0.01, 4.338, 10.067], [-6.069, 4.344, 10.078], [-6.068, 10.152, 10.074], [-4.551, 7.254, 10.699], [-1.508, 1.454, 10.692], [-7.586, 7.256, 10.732], [-1.511, 7.253, 10.724], [0.019, 5.993, 10.921], [-3.037, 5.994, 10.936], [0.007, 0.19, 10.938], [-6.065, 5.994, 10.946], [-3.034, 8.511, 10.964], [-6.065, 8.513, 10.968], [0.007, 2.702, 10.962], [-3.026, 2.702, 10.96], [-1.32, 6.938, 13.81], [1.566, 5.07, 13.793], [-4.498, 9.058, 14.042], [-7.57, 7.116, 14.249], [-4.487, 4.951, 14.278], [-1.504, 3.123, 14.313], [0.536, 6.602, 15.65], [-2.514, 8.385, 15.505], [-5.786, 11.004, 15.576], [-5.174, 7.075, 15.439], [-2.266, 5.395, 15.615], [0.57, 3.618, 15.62], [-0.364, 1.182, 17.257], [-6.442, 4.992, 17.016], [-3.457, 2.98, 17.118], [-3.503, 6.844, 17.352], [-0.496, 5.028, 17.447], [-6.436, 8.917, 17.095], [-2.669, 9.049, 18.781], [0.589, 6.984, 19.068], [-5.194, 10.692, 18.847], [-4.29, 4.849, 20.101], [-1.281, 3.152, 20.081], [-7.483, 6.891, 20.185], [-1.661, 6.925, 20.233], [1.53, 4.886, 20.146], [-4.67, 8.623, 20.252], [-3.281, 2.726, 21.55], [-0.762, 1.084, 21.489], [-6.542, 4.795, 21.263], [-2.447, 4.934, 22.985], [0.48, 2.863, 23.222], [-5.456, 6.74, 22.895]]}}, {"contact_face": "(001)", "contact_strains_percent": [6.4, -3.4], "area_angstrom2": 70.6, "formula": "Ga64Nb18O96Se30", "electron_barrier_eV": 1.76, "hole_barrier_eV": 2.42, "interface_energy_J_per_m2": 0.81, "k_mesh": [4, 4, 1], "largest_force_eV_per_angstrom": 0.097, "relaxation_settled": true, "thickest_mixed_layer_angstrom": 0.0, "contact_atoms": 48, "contact_atoms_over_3.6_angstrom_from_the_semiconductors": 42, "structure_from_the_learned_potential": {"lattice_angstrom": [[3.038, 5.808, 0.0], [-9.115, 5.808, 0.0], [1.279, 0.462, 40.256]], "species": ["Se", "Se", "Se", "Nb", "Nb", "Nb", "Nb", "Nb", "Nb", "Se", "Se", "Se", "Se", "Se", "Se", "O", "O", "O", "O", "O", "O", "O", "O", "Ga", "Ga", "Ga", "Ga", "Ga", "Ga", "Ga", "Ga", "O", "O", "O", "O", "O", "O", "O", "O", "Ga", "Ga", "Ga", "Ga", "Ga", "Ga", "Ga", "Ga", "O", "O", "O", "O", "O", "O", "O", "O", "O", "O", "O", "O", "O", "O", "O", "O", "Ga", "Ga", "Ga", "Ga", "Ga", "Ga", "Ga", "Ga", "O", "O", "O", "O", "O", "O", "O", "O", "Ga", "Ga", "Ga", "Ga", "Ga", "Ga", "Ga", "Ga", "O", "O", "O", "O", "O", "O", "O", "O", "O", "O", "O", "O", "O", "O", "O", "O", "Ga", "Ga", "Ga", "Ga", "Ga", "Ga", "Ga", "Ga", "O", "O", "O", "O", "O", "O", "O", "O", "Ga", "Ga", "Ga", "Ga", "Ga", "Ga", "Ga", "Ga", "O", "O", "O", "O", "O", "O", "O", "O", "O", "O", "O", "O", "O", "O", "O", "O", "Ga", "Ga", "Ga", "Ga", "Ga", "Ga", "Ga", "Ga", "O", "O", "O", "O", "O", "O", "O", "O", "Ga", "Ga", "Ga", "Ga", "Ga", "Ga", "Ga", "Ga", "O", "O", "O", "O", "O", "O", "O", "O", "Se", "Se", "Se", "Se", "Se", "Se", "Nb", "Nb", "Nb", "Nb", "Nb", "Nb", "Se", "Se", "Se", "Se", "Se", "Se", "Nb", "Nb", "Nb", "Se", "Se", "Se", "Se", "Se", "Se", "Nb", "Nb", "Nb", "Se", "Se", "Se"], "cartesian_positions_angstrom": [[-1.888, 4.803, -17.123], [-4.923, 6.728, -17.123], [1.148, 2.859, -17.12], [2.318, 5.192, -15.635], [-0.724, 7.142, -15.635], [-3.742, 9.065, -15.623], [-7.191, 6.498, -15.6], [-1.126, 2.636, -15.595], [-4.141, 4.548, -15.592], [0.025, 4.905, -14.424], [-3.008, 6.839, -14.416], [-6.046, 8.776, -14.399], [0.051, 1.07, -13.893], [-6.01, 4.962, -13.886], [-2.986, 3.002, -13.861], [-4.558, 7.495, -10.991], [-1.525, 7.494, -10.98], [-7.594, 7.498, -10.982], [-1.512, 1.687, -10.973], [-1.512, 4.208, -10.958], [1.519, 4.205, -10.965], [-4.558, 10.013, -10.962], [-4.566, 4.205, -10.952], [-3.04, 2.944, -10.735], [-6.077, 8.753, -10.723], [-3.042, 8.744, -10.702], [0.002, 2.951, -10.701], [-7.594, 5.856, -10.083], [-4.558, 5.859, -10.081], [1.522, 5.853, -10.08], [-1.518, 5.857, -10.078], [0.003, 5.868, -9.025], [-3.039, 5.87, -9.026], [-6.077, 5.869, -9.025], [0.003, 0.06, -9.025], [-3.038, 2.915, -8.828], [-6.075, 8.724, -8.821], [-3.041, 8.721, -8.812], [0.003, 2.916, -8.81], [-4.553, 2.948, -7.798], [-1.523, 2.949, -7.797], [1.524, 2.95, -7.791], [-4.56, 8.757, -7.79], [-3.038, 5.765, -7.065], [-0.0, 5.764, -7.064], [-6.076, 5.763, -7.063], [-6.076, 11.575, -7.063], [-4.556, 4.564, -6.955], [-1.52, 4.566, -6.955], [1.522, 4.567, -6.951], [-4.558, 10.374, -6.95], [-1.518, 7.154, -6.868], [-1.52, 1.347, -6.868], [-4.559, 7.153, -6.866], [-7.594, 7.154, -6.866], [-3.037, 5.968, -5.047], [0.0, 5.967, -5.046], [-6.076, 5.967, -5.046], [0.0, 0.16, -5.045], [-3.038, 8.578, -4.931], [-3.038, 2.77, -4.931], [-6.076, 8.578, -4.931], [0.0, 2.77, -4.931], [-1.519, 7.369, -4.864], [-1.519, 1.561, -4.864], [-4.557, 7.369, -4.864], [-7.596, 7.369, -4.864], [-3.038, 4.38, -4.054], [0.0, 4.38, -4.054], [-6.076, 4.38, -4.054], [-6.076, 10.188, -4.054], [-1.519, 4.423, -3.02], [1.519, 4.423, -3.02], [-4.557, 4.423, -3.02], [-4.557, 10.231, -3.02], [-1.519, 7.234, -2.931], [-1.519, 1.426, -2.931], [-4.557, 7.234, -2.931], [-7.596, 7.234, -2.931], [0.0, 7.276, -1.897], [0.0, 1.469, -1.897], [-3.038, 7.276, -1.897], [-6.076, 7.276, -1.897], [-1.519, 4.288, -1.087], [1.519, 4.288, -1.087], [-4.557, 4.288, -1.087], [-4.557, 10.096, -1.087], [0.0, 3.079, -1.02], [-6.076, 8.886, -1.02], [-3.038, 3.079, -1.02], [-3.038, 8.886, -1.02], [0.0, 5.69, -0.913], [-6.076, 11.498, -0.913], [-3.038, 5.69, -0.913], [-6.076, 5.69, -0.913], [-1.519, 4.504, 0.913], [1.519, 4.504, 0.913], [-4.557, 4.504, 0.913], [-4.557, 10.312, 0.913], [-1.519, 7.116, 1.02], [-1.519, 1.308, 1.02], [-4.557, 7.116, 1.02], [-7.596, 7.116, 1.02], [0.0, 5.907, 1.087], [0.0, 0.099, 1.087], [-3.038, 5.907, 1.087], [-6.076, 5.907, 1.087], [-1.519, 2.918, 1.897], [1.519, 2.918, 1.897], [-4.557, 2.918, 1.897], [-4.557, 8.726, 1.897], [0.0, 2.961, 2.931], [-6.076, 8.769, 2.931], [-3.038, 2.961, 2.931], [-3.038, 8.769, 2.931], [0.0, 5.772, 3.02], [-6.076, 11.58, 3.02], [-3.038, 5.772, 3.02], [-6.076, 5.772, 3.02], [1.519, 5.814, 4.054], [-7.596, 5.814, 4.054], [-1.519, 5.814, 4.054], [-4.557, 5.814, 4.054], [0.0, 2.826, 4.864], [-6.076, 8.634, 4.864], [-3.038, 2.826, 4.864], [-3.038, 8.634, 4.864], [-7.596, 7.424, 4.931], [-4.557, 7.424, 4.931], [-1.519, 1.616, 4.931], [-1.519, 7.424, 4.931], [1.519, 4.227, 5.046], [-4.558, 10.034, 5.046], [-1.52, 4.227, 5.047], [-4.557, 4.227, 5.047], [-6.078, 8.848, 6.867], [0.001, 3.041, 6.867], [-3.037, 8.847, 6.869], [-3.039, 3.04, 6.87], [-6.076, 11.435, 6.954], [-6.079, 5.627, 6.954], [-3.038, 5.628, 6.959], [-0.002, 5.629, 6.958], [1.517, 4.431, 7.062], [-4.559, 4.43, 7.063], [-4.559, 10.235, 7.063], [-1.52, 4.429, 7.064], [0.005, 1.438, 7.792], [-6.078, 7.245, 7.792], [-3.032, 7.246, 7.798], [-0.001, 7.246, 7.799], [-4.558, 7.277, 8.811], [-1.514, 1.471, 8.814], [-7.594, 7.277, 8.821], [-1.517, 7.277, 8.827], [1.52, 4.323, 9.025], [-4.561, 4.324, 9.024], [-4.56, 10.132, 9.027], [-1.518, 4.322, 9.026], [-3.04, 4.337, 10.077], [-6.078, 10.145, 10.084], [-6.079, 4.34, 10.082], [0.002, 4.335, 10.082], [-4.56, 7.243, 10.702], [-1.516, 1.451, 10.706], [-7.596, 7.247, 10.723], [-1.518, 7.249, 10.733], [0.011, 5.988, 10.952], [-3.045, 5.986, 10.955], [0.001, 0.18, 10.964], [-6.075, 5.988, 10.966], [-3.045, 8.506, 10.977], [-6.08, 8.504, 10.983], [-3.034, 2.699, 10.979], [0.001, 2.7, 10.994], [-1.579, 7.066, 13.861], [1.429, 5.099, 13.881], [-4.614, 8.979, 13.929], [-7.641, 7.11, 14.396], [-1.564, 3.217, 14.42], [-4.596, 5.151, 14.437], [-0.446, 5.514, 15.588], [-6.51, 9.393, 15.603], [-3.42, 7.388, 15.617], [-0.824, 0.982, 15.627], [-6.914, 4.905, 15.631], [-3.842, 2.914, 15.648], [-5.721, 7.213, 17.122], [0.351, 3.331, 17.128], [-2.68, 5.245, 17.134], [-2.676, 9.135, 17.364], [-5.71, 11.077, 17.384], [0.379, 7.175, 17.382], [-3.719, 7.139, 18.972], [-6.773, 9.088, 18.98], [-0.664, 5.186, 18.989], [-4.848, 5.159, 20.036], [-7.882, 7.105, 20.052], [-1.818, 3.214, 20.041], [-4.53, 9.232, 20.214], [1.56, 5.373, 20.234], [-1.487, 7.295, 20.207], [-5.648, 7.248, 21.291], [0.404, 3.396, 21.29], [-2.615, 5.316, 21.286], [-6.7, 5.254, 22.891], [-0.628, 1.396, 22.888], [-3.667, 3.33, 22.88]]}, "structure_relaxed_in_r2scan": {"lattice_angstrom": [[3.038, 5.808, 0.0], [-9.115, 5.808, 0.0], [1.322, 0.508, 40.203]], "species": ["Se", "Se", "Se", "Nb", "Nb", "Nb", "Nb", "Nb", "Nb", "Se", "Se", "Se", "Se", "Se", "Se", "O", "O", "O", "O", "O", "O", "O", "O", "Ga", "Ga", "Ga", "Ga", "Ga", "Ga", "Ga", "Ga", "O", "O", "O", "O", "O", "O", "O", "O", "Ga", "Ga", "Ga", "Ga", "Ga", "Ga", "Ga", "Ga", "O", "O", "O", "O", "O", "O", "O", "O", "O", "O", "O", "O", "O", "O", "O", "O", "Ga", "Ga", "Ga", "Ga", "Ga", "Ga", "Ga", "Ga", "O", "O", "O", "O", "O", "O", "O", "O", "Ga", "Ga", "Ga", "Ga", "Ga", "Ga", "Ga", "Ga", "O", "O", "O", "O", "O", "O", "O", "O", "O", "O", "O", "O", "O", "O", "O", "O", "Ga", "Ga", "Ga", "Ga", "Ga", "Ga", "Ga", "Ga", "O", "O", "O", "O", "O", "O", "O", "O", "Ga", "Ga", "Ga", "Ga", "Ga", "Ga", "Ga", "Ga", "O", "O", "O", "O", "O", "O", "O", "O", "O", "O", "O", "O", "O", "O", "O", "O", "Ga", "Ga", "Ga", "Ga", "Ga", "Ga", "Ga", "Ga", "O", "O", "O", "O", "O", "O", "O", "O", "Ga", "Ga", "Ga", "Ga", "Ga", "Ga", "Ga", "Ga", "O", "O", "O", "O", "O", "O", "O", "O", "Se", "Se", "Se", "Se", "Se", "Se", "Nb", "Nb", "Nb", "Nb", "Nb", "Nb", "Se", "Se", "Se", "Se", "Se", "Se", "Nb", "Nb", "Nb", "Se", "Se", "Se", "Se", "Se", "Se", "Nb", "Nb", "Nb", "Se", "Se", "Se"], "cartesian_positions_angstrom": [[-1.914, 4.766, -17.102], [-4.948, 6.704, -17.091], [1.13, 2.836, -17.096], [2.28, 5.185, -15.599], [-0.75, 7.12, -15.62], [-3.774, 9.047, -15.586], [-7.211, 6.491, -15.587], [-1.137, 2.606, -15.595], [-4.178, 4.539, -15.597], [0.009, 4.885, -14.398], [-3.022, 6.817, -14.397], [-6.063, 8.76, -14.366], [0.061, 1.1, -13.867], [-6.009, 4.988, -13.86], [-2.975, 3.036, -13.865], [-4.558, 7.498, -10.976], [-1.526, 7.492, -10.969], [-7.594, 7.495, -10.962], [-1.517, 1.686, -10.96], [-1.513, 4.206, -10.948], [1.517, 4.202, -10.95], [-4.558, 10.009, -10.941], [-4.563, 4.209, -10.938], [-3.041, 2.942, -10.729], [-6.077, 8.752, -10.718], [-3.038, 8.746, -10.699], [0.0, 2.947, -10.695], [-7.596, 5.853, -10.073], [-4.558, 5.861, -10.076], [1.519, 5.852, -10.077], [-1.519, 5.855, -10.079], [-0.0, 5.867, -9.017], [-3.038, 5.87, -9.019], [-6.077, 5.87, -9.015], [-0.001, 0.058, -9.016], [-3.038, 2.919, -8.822], [-6.076, 8.728, -8.816], [-3.041, 8.726, -8.806], [0.002, 2.918, -8.805], [-4.554, 2.953, -7.798], [-1.524, 2.952, -7.796], [1.523, 2.953, -7.79], [-4.561, 8.761, -7.79], [-3.038, 5.769, -7.062], [-0.001, 5.766, -7.06], [-6.076, 5.766, -7.058], [-6.077, 11.576, -7.059], [-4.556, 4.567, -6.949], [-1.522, 4.568, -6.949], [1.52, 4.568, -6.946], [-4.558, 10.376, -6.946], [-1.517, 7.156, -6.865], [-1.521, 1.348, -6.864], [-4.559, 7.155, -6.862], [-7.596, 7.155, -6.862], [-3.038, 5.97, -5.04], [0.0, 5.971, -5.038], [-6.076, 5.97, -5.038], [0.0, 0.163, -5.038], [-3.038, 8.578, -4.931], [-3.038, 2.77, -4.931], [-6.076, 8.578, -4.931], [0.0, 2.77, -4.931], [-1.519, 7.369, -4.864], [-1.519, 1.561, -4.864], [-4.557, 7.369, -4.864], [-7.596, 7.369, -4.864], [-3.038, 4.38, -4.054], [0.0, 4.38, -4.054], [-6.076, 4.38, -4.054], [-6.076, 10.188, -4.054], [-1.519, 4.423, -3.02], [1.519, 4.423, -3.02], [-4.557, 4.423, -3.02], [-4.557, 10.231, -3.02], [-1.519, 7.234, -2.931], [-1.519, 1.426, -2.931], [-4.557, 7.234, -2.931], [-7.596, 7.234, -2.931], [0.0, 7.276, -1.897], [0.0, 1.469, -1.897], [-3.038, 7.276, -1.897], [-6.076, 7.276, -1.897], [-1.519, 4.288, -1.087], [1.519, 4.288, -1.087], [-4.557, 4.288, -1.087], [-4.557, 10.096, -1.087], [0.0, 3.079, -1.02], [-6.076, 8.886, -1.02], [-3.038, 3.079, -1.02], [-3.038, 8.886, -1.02], [0.0, 5.69, -0.913], [-6.076, 11.498, -0.913], [-3.038, 5.69, -0.913], [-6.076, 5.69, -0.913], [-1.519, 4.504, 0.913], [1.519, 4.504, 0.913], [-4.557, 4.504, 0.913], [-4.557, 10.312, 0.913], [-1.519, 7.116, 1.02], [-1.519, 1.308, 1.02], [-4.557, 7.116, 1.02], [-7.596, 7.116, 1.02], [0.0, 5.907, 1.087], [0.0, 0.099, 1.087], [-3.038, 5.907, 1.087], [-6.076, 5.907, 1.087], [-1.519, 2.918, 1.897], [1.519, 2.918, 1.897], [-4.557, 2.918, 1.897], [-4.557, 8.726, 1.897], [0.0, 2.961, 2.931], [-6.076, 8.769, 2.931], [-3.038, 2.961, 2.931], [-3.038, 8.769, 2.931], [0.0, 5.772, 3.02], [-6.076, 11.58, 3.02], [-3.038, 5.772, 3.02], [-6.076, 5.772, 3.02], [1.519, 5.814, 4.054], [-7.596, 5.814, 4.054], [-1.519, 5.814, 4.054], [-4.557, 5.814, 4.054], [0.0, 2.826, 4.864], [-6.076, 8.634, 4.864], [-3.038, 2.826, 4.864], [-3.038, 8.634, 4.864], [-7.596, 7.424, 4.931], [-4.557, 7.424, 4.931], [-1.519, 1.616, 4.931], [-1.519, 7.424, 4.931], [1.518, 4.225, 5.038], [-4.558, 10.032, 5.039], [-1.52, 4.225, 5.04], [-4.558, 4.224, 5.039], [-6.076, 8.847, 6.863], [0.001, 3.039, 6.863], [-3.038, 8.847, 6.865], [-3.041, 3.039, 6.866], [-6.076, 11.434, 6.948], [-6.078, 5.626, 6.948], [-3.036, 5.626, 6.95], [-0.002, 5.627, 6.95], [1.518, 4.428, 7.059], [-4.558, 4.428, 7.061], [-4.558, 10.234, 7.06], [-1.52, 4.425, 7.063], [0.002, 1.434, 7.792], [-6.081, 7.242, 7.791], [-3.035, 7.242, 7.796], [-0.004, 7.242, 7.798], [-4.56, 7.276, 8.806], [-1.517, 1.468, 8.808], [-7.596, 7.274, 8.816], [-1.52, 7.275, 8.821], [1.518, 4.326, 9.015], [-4.56, 4.324, 9.018], [-4.558, 10.134, 9.017], [-1.52, 4.322, 9.02], [-3.041, 4.333, 10.079], [-6.078, 10.149, 10.074], [-6.078, 4.339, 10.08], [0.001, 4.337, 10.078], [-4.561, 7.246, 10.698], [-1.514, 1.448, 10.701], [-7.596, 7.249, 10.718], [-1.523, 7.249, 10.728], [0.006, 5.994, 10.936], [-3.051, 5.984, 10.944], [0.002, 0.183, 10.945], [-6.077, 5.989, 10.951], [-3.045, 8.505, 10.964], [-6.08, 8.508, 10.964], [-3.034, 2.692, 10.966], [0.003, 2.7, 10.975], [-1.594, 7.025, 13.867], [1.429, 5.07, 13.864], [-4.637, 8.962, 13.886], [-7.628, 7.114, 14.38], [-1.554, 3.235, 14.406], [-4.585, 5.175, 14.403], [-0.401, 5.508, 15.604], [-6.485, 9.39, 15.598], [-3.431, 7.447, 15.602], [-0.793, 0.998, 15.602], [-6.862, 4.885, 15.612], [-3.835, 2.945, 15.619], [-5.706, 7.225, 17.102], [0.372, 3.353, 17.105], [-2.665, 5.291, 17.108], [-2.637, 9.168, 17.368], [-5.664, 11.106, 17.357], [0.416, 7.231, 17.362], [-3.706, 7.162, 18.909], [-6.736, 9.095, 18.9], [-0.632, 5.214, 18.876], [-4.833, 5.203, 20.011], [-7.846, 7.127, 20.01], [-1.776, 3.297, 20.036], [-4.518, 9.23, 20.204], [1.569, 5.36, 20.193], [-1.474, 7.284, 20.182], [-5.634, 7.274, 21.324], [0.471, 3.385, 21.301], [-2.644, 5.372, 21.328], [-6.701, 5.267, 22.868], [-0.62, 1.395, 22.841], [-3.676, 3.337, 22.841]]}}], "notes_on_the_results": {"notes": ["the search could add or remove atoms at the chemical potentials given, as if from a reservoir, and the interface energy includes what that gained; had the two crystals been their only source, with pure elements left over, the same cells would give 1.08 J/m², or less if those elements reacted in turn", "the valence edge is the highest level on the k-mesh, without spin–orbit coupling, so the gap and the hole barrier may be a little over this method's converged values"]}, "run_times": ["structure search with the learned potential PET-MAD, 2 runs (208 atoms): 993 to 1,035 s each on 16 vCPUs (AMD EPYC).", "r²SCAN relaxation, 2 runs (208 atoms): 397 to 413 s each on 16 vCPUs (AMD EPYC).", "r²SCAN single point (208 atoms): 617 s on 60 vCPUs (Intel Xeon).", "r²SCAN single point (208 atoms): 250 s on 60 vCPUs (Intel Xeon)."]}